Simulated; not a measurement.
{"formula": "Ni6PdAl", "space_group": "P4/mmm", "property": "optical response and colour of a metal", "method": {"name": "r²SCAN", "program": "dft", "known_error": "In our tests on 21 metals, its reflectance near 633 nm missed the measured one by 4 percentage points in the median, but by 19 to 28 in copper, TiN and AuAl₂, and in an earlier test by 38 in VN."}, "notes": ["The spectrum is that of independent particles, without local fields or spin–orbit coupling. The free electrons' damping isn't calculated, but taken as 0.1 eV. The transitions between bands are smeared by 0.1 eV, and their lifetimes, which would smooth peaks and dips, are left out.", "A reflectance is a flat surface's at normal incidence, and the colour is that of its mirror reflection in daylight. They and ε are means over polarisations. The film is free-standing and has that mean ε, and the sunlight is AM1.5G. The sphere is far smaller than the wavelength, and a value for a range is a mean over photon energy.", "These are the figures of the magnetic order that is given, and can change much with that order. The plasma energy and colour can be far off if the moments are false.", "The lowest plasmon is taken as the first energy at which ε₁ rises through zero with an ε₂ under 2, or under 5 if that zero is sharp.", "The remaining notes are on the crystal's structure and ground state.", "r²SCAN can give a metal moments that are too large, or that the real one lacks, and can choose the wrong order."], "values": {"unscreened_plasma_energy_of_free_electrons_eV": 5.41, "least_unscreened_plasma_energy_over_polarisations_eV": 5.09, "polarisation_of_plasmon_and_onset": "none, as they are those of the mean ε", "lowest_plasmon_eV": null, "interband_onset_eV": null, "reflectance_percent": {"450 nm": 62, "550 nm": 66, "633 nm": 67, "650 nm": 68}, "permittivity_at_633_nm": {"ε1": -12, "ε2": 21}, "interband_ε2": {"0.5 eV": 80, "0.75 eV": 55, "1 eV": 44, "1.25 eV": 32, "1.5 eV": 25, "2 eV": 20, "3 eV": 9.6, "5 eV": 5.7}, "plasmonic_quality_−ε1/ε2_at_633_nm": 0.58, "colour_CIELAB": {"L*": 85, "a*": 0, "b*": 3, "C*": 3}, "sunlight_absorbed_by_an_opaque_piece_percent": 30, "daylight_through_a_10_nm_film_percent": 23, "width_of_hyperbolic_range_eV": 0.0, "absorption_of_a_small_sphere_in_water_um2_per_um3": {"400 to 700 nm": 17, "700 to 1350 nm": 3.8}, "mean_interband_ε2_from_800_to_2500_nm": 44}, "structure": {"cell": {"a": 3.574, "c": 7.112}, "sites": [["Ni", "1a", 0, 0, 0], ["Ni", "1b", 0, 0, 0.5], ["Ni", "4i", 0, 0.5, 0.2574], ["Pd", "1c", 0.5, 0.5, 0], ["Al", "1d", 0.5, 0.5, 0.5]], "relaxed_in": "r²SCAN", "starting_structure": "a calculated one from the Materials Project"}, "ground_state": {"method": "r²SCAN", "program": "dft", "energy_above_hull_meV_per_atom": 96, "magnetic_order": "ferromagnetic"}, "notes_on_the_results": {"notes": ["The free electrons' plasma energy is 5.41 eV (5.6 across c and 5.1 along c). The mean ε₁ first rises through zero at 5.07 eV, but with an ε₂ of 5.8 that is too damped to count as a plasmon. The mean ε has no plasmon up to 24 eV.", "Up to 8 eV, the mean ε₂ of the transitions between bands has a local peak of 6.9 at 5.6 eV. It is already over 1 at 0.3 eV, the lowest energy that is looked at, so no onset is given.", "The absorption of a small sphere of it in water has no strong, clear peak between 0.5 and 5 eV, but rises to 69 μm² per μm³ by 5 eV. The sphere's plasmon needs ε₁ near −3.5 and a small ε₂.", "From 4.94 eV to 5.49 eV, ε₁ is negative for one polarisation and positive for another. But to count as hyperbolic it has to be larger in size than ε₂ in both, and no such range is 0.05 eV wide. Within that stretch it comes nearest at 5.12 eV, where ε is 0.45 + 6.0i across c and −0.63 + 6.0i along c."]}, "run_times": {"this_property": ["r²SCAN single point with independent-particle optics (8 atoms, 968 k-points, 484-point k-mesh for the optics, 133 bands, k·p interpolation between the k-points, spin-polarised): 3.2 min on 4 vCPUs (AMD EPYC)."]}}